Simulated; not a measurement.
{"formula": "K3Nb3O6(BO3)2", "space_group": "P31m", "property": "piezoelectric response", "method": {"name": "r²SCAN, from the Berry phases and stresses of strained cells, the Born charges and the vibrations at Γ, at 0 K", "program": "dft", "known_error": "In our tests of r²SCAN on three crystals like wurtzite, d₃₃ was 2 to 20% from the measured one, and a soft crystal's coefficients, or those whose electrons' and atoms' parts largely cancel, can be much further off."}, "notes": ["The coefficients are the independent ones of one domain, in Voigt's notation, with x along a and y in the plane of a and b. e is for a held strain, and d for a free crystal. Both change sign in the inverted crystal.", "The remaining notes are on the crystal's structure and ground state.", "The gap in r²SCAN is typically 20 to 30% too narrow, by our tests."], "structure": {"cell": {"a": 8.802, "c": 3.954}, "sites": [["K", "3c", 0.4039, 0, 0], ["Nb", "3c", 0.7538, 0, 0.4809], ["B", "2b", "1/3", "2/3", 0.5172], ["O", "3c", 0.1796, 0, 0.5126], ["O", "3c", 0.7379, 0, 0.0157], ["O", "6d", 0.1879, 0.6847, 0.5177]], "relaxed_in": "r²SCAN", "starting_structure": "a calculated one from the Materials Project"}, "values": {"largest_longitudinal_e_C_per_m2": 4.37, "largest_longitudinal_d_pC_per_N": 36.7, "largest_shear_d_pC_per_N": 32.8, "size_of_hydrostatic_d_pC_per_N": 23.3, "largest_longitudinal_g_mV_m_per_N": 108, "largest_thickness_coupling_k2_percent": 43.1, "largest_shear_thickness_coupling_k2_percent": 25.7, "largest_clamped_film_e31f_C_per_m2": 2.29, "largest_harvesting_figure_GPa": 17.0, "e_C_per_m2": {"e11": -0.3, "e15": -0.2, "e31": 0.25, "e33": -4.37}, "d_pC_per_N": {"d11": -1.7, "d15": -9.4, "d31": 6.7, "d33": -36.7}, "elastic_constants_GPa": {"C11": 294, "C12": 112, "C13": 66.9, "C33": 143, "C44": 21.8, "C15": -1.3}}, "ground_state": {"method": "r²SCAN", "program": "dft", "energy_above_hull_meV_per_atom": 0, "magnetic_order": "none"}, "notes_on_the_results": {"notes": ["The longitudinal e is largest in size along c, at −4.37 C/m². Of that, +0.10 comes from the electrons with the atoms held, and −4.47 from the atoms' shifts.", "A plate's most nearly longitudinal thickness vibration has a coupling k² of up to 43.1%, with the plate's normal along c. Along it, the static permittivity with the cell held is 19.9, and the stiffness against stretching is 143 GPa. A shear thickness vibration's k² is up to 25.7%, with the normal along (x, y, z) = (−0.70, 0.00, 0.72). Its motion is along (x, y, z) = (0.52, 0.00, 0.85), with an e of 2.08 C/m² in size and a stiffness at zero field of 63.7 GPa. The static permittivity along that normal is 22.3.", "In a film that its substrate holds in the plane, the transverse coefficient e₃₁,f, which is the charge on its faces for a stretch in the plane, is up to 2.29 C/m² in size, with the film's normal along c. With that normal, e₃₁,f is +2.29 C/m² for any stretch in the plane. Of the +2.29, −0.17 comes from the electrons with the atoms held, and +2.46 from the atoms' shifts. The harvesting figure e₃₁,f²/ε is up to 17.0 GPa, with the normal along c, where the film's relative permittivity is 34.9.", "In size, the largest longitudinal d is 36.7 pC/N, along c. The largest voltage coefficient g of a plate with electrodes on its faces, which is d over the free crystal's permittivity, both along its normal, is 108 mV m/N, along c. The largest shear coefficient of any cut is 32.8 pC/N in size, with the field along (x, y, z) = (−0.63, 0.00, 0.78), and the shear in a plane that contains the field. The hydrostatic coefficient, which is the polarisation that an equal pressure on all sides gives, is 23.3 pC/N in size. For a field along the polar axis, in whichever sense gives the larger result, the least of the three principal strain coefficients is −6.7 pC/N."]}, "run_times": {"this_property": ["r²SCAN DFPT Γ-point phonons, permittivity and Born charges with their ground state (20 atoms, 63 k-points, further k-points of its own for the field's response): 1.9 min on 16 vCPUs (Intel Xeon).", "r²SCAN single point with Berry-phase polarisation, 5 runs (20 atoms, 63 k-points): 17 to 23 s each on 4 vCPUs (AMD EPYC), summing to 1.7 min.", "Together these used 38 vCPU-minutes."]}}